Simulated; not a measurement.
{"formula": "MgPd2Pt4", "space_group": "C2/m", "property": "electric field gradients and quadrupole couplings", "method": {"name": "r²SCAN", "program": "our DFT code", "known_error": "These runs use's own PAW data, which differ from the ground state's."}, "notes": ["The gradients are for atoms at rest. Vzz is the tensor's principal value of largest size. A coupling is the size of eQVzz/h, for the isotope's tabulated quadrupole moment Q (Stone, IAEA, INDC(NDS)-0833, 2021). A site's number counts its element's sites in the structure's order.", "Spin–orbit coupling is left out, which can move the gradients at and beside Pt. In our tests it moved some heavy elements' by next to nothing, and Bi's in Bi₂Se₃ by over half."], "caution": "Some of these results are doubtful; see the notes after them.", "structure": {"cell": {"a": 8.683, "b": 3.952, "c": 6.293, "beta": 99.87}, "sites": [["Mg", "2a", 0, 0, 0], ["Pd", "4i", 0.2881, 0, 0.8607], ["Pt", "4i", 0.1432, 0, 0.4256], ["Pt", "4i", 0.4293, 0, 0.2875]], "relaxed_in": "r²SCAN", "starting_structure": "a calculated one from the Alexandria database"}, "values": {"sites": {"Mg": {"Vzz_1e21_V_per_m2": 0.32, "asymmetry": 0.63, "isotope": "25Mg", "quadrupole_coupling_size_MHz": 1.56, "highest_NQR_line_MHz": 0.437}, "Pd": {"Vzz_1e21_V_per_m2": 2.52, "asymmetry": 0.09, "isotope": "105Pd", "quadrupole_coupling_size_MHz": 40.2, "highest_NQR_line_MHz": 12.0}, "Pt1": {"Vzz_1e21_V_per_m2": -2.54, "asymmetry": 0.75, "Vzz_axis": "at 44° to its shortest bond (to Mg)"}, "Pt2": {"Vzz_1e21_V_per_m2": -0.75, "asymmetry": 0.32, "Vzz_axis": "at 47° to its shortest bond (to Pt)"}}}, "ground_state": {"method": "r²SCAN", "program": "our DFT code", "energy_above_hull_meV_per_atom": 58, "magnetic_order": "none"}, "notes_on_the_results": {"notes": ["At Pt2, a coarser mesh of k-points changes the gradient by 9%.", "By Löwdin's projections in our DFT code, Pt1's d orbitals hold 9.01 electrons, and dxy + dx²−y² − (dxz + dyz)/2 − dz² is −0.11, with z along the axis of Vzz; Pt2's d orbitals hold 9.07 electrons, and dxy + dx²−y² − (dxz + dyz)/2 − dz² is +0.07, with z along the axis of Vzz. These counts move charge from anions to cations, so they compare only between sites with like neighbours, and to about 0.03 electron. A positive imbalance makes Vzz more positive, but uneven p orbitals, which aren't counted, often outweigh it.", "The gradient at Pd, Pt1 and Pt2 is what is left of large parts that cancel. In our repeats of gradients over 0.3 × 10²¹ V/m² that passed our other checks, our DFT code's and VASP's sizes differed by over a quarter at 3 of 36 sites of Pd.", "At Mg and Pd, a coarser mesh of k-points may change the gradient by up to a quarter, or by 0.04 × 10²¹ V/m² where it is small.", "We haven't compared a gradient at Pt1 and Pt2 with measurement, so the known error doesn't cover it."]}, "run_times": {"this_property": ["Our DFT code, r²SCAN single point with electric field gradients (7 atoms, 3,750 k-points): 74 s on 16 vCPUs (Intel Xeon).", "Our DFT code, r²SCAN single point with electric field gradients on a coarser k-mesh as a check (7 atoms, 1,920 k-points): 2.2 min on 4 vCPUs (Intel Xeon).", "Our DFT code, r²SCAN single point (7 atoms, 810 k-points): 40 s on 4 vCPUs (AMD EPYC).", "Together these used 31 vCPU-minutes."]}}